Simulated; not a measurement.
{"formula": "Sc4CoRh", "space_group": "C2/c", "property": "altermagnetism and spin splitting", "method": {"name": "r²SCAN", "program": "dft", "known_error": "Its classing of a given order agreed with a second analysis for all 137 antiferromagnets in our tests, so it is as sure as the calculated order and structure."}, "notes": ["The remaining notes are on the crystal's structure and ground state.", "r²SCAN puts the magnetic metals Cr, Fe and Co too low in energy beside many of their compounds, so one that has been made can seem unstable, most of all where that element is among its competing phases.", "r²SCAN can give a metal moments that are too large, or that the real one lacks, and can choose the wrong order."], "values": {"is_altermagnet": false, "largest_spin_moment_within_a_sphere_μB": 0.51}, "structure": {"cell": {"a": 8.188, "b": 12.017, "c": 5.609, "beta": 121.47}, "sites": [["Sc", "8f", 0.1252, 0.1747, 0.0953], ["Sc", "8f", 0.2007, 0.4363, 0.2789], ["Co", "4e", 0, 1.0011, 0.25], ["Rh", "4e", 0, 0.6405, 0.25]], "relaxed_in": "r²SCAN", "starting_structure": "a calculated one from the Alexandria database"}, "ground_state": {"method": "r²SCAN", "program": "dft", "energy_above_hull_meV_per_atom": 51, "magnetic_order": "antiferromagnetic"}, "notes_on_the_results": {"notes": ["In the calculated order, spins are parallel out to 5.61 Å, and opposed in all of the Co–Co pairs at 6.96 Å and in all at 7.00 Å. The real crystal's pattern can be another.", "It isn't an altermagnet, since a translation takes one spin's atoms to the other's, which makes the two spins' bands the same at every k-point. None of the orders that were searched is one."]}}